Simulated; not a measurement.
{"formula": "Cr2O5", "space_group": "P-1", "property": "orbital make-up of the electronic states", "method": {"name": "r²SCAN+U+rVV10 (U = 1 eV on Cr), with Löwdin's projections of the states", "program": "our DFT code", "known_error": "In our tests on eleven compounds of Cr to Ni, VASP's U, which acts on other orbitals than our DFT code's, gave the d states 1 to 9 points more of the valence edge, in one made the lowest empty state another band's, and moved the d states' centre up by up to 0.4 eV and the anion's p down by up to 0.6 in the five where those were compared, while another choice of orbitals often changes a share by 10 to 60% of itself."}, "notes": ["Our DFT code projects the states on free atoms' orbitals, made orthogonal by Löwdin's method, and our own script averages over energy, so counts and shares are approximate.", "A shell's centre is the mean energy of the middle 80% of its filled states, over all its element's atoms, and its marks are the means around their 10% and 90% points. Its count includes its share of the bonds, so a formally empty shell has one too.", "What a shell has below the lowest energy that is counted, as in the 2s bands of N, O and F, is left out, so its count can be short.", "Energies are from the valence-band top, and states are counted down to −12 eV. A shell may have gaps between its marks, so its centre is a mean and needn't be a level. Weight in a distant band can pull a mark far out, and the centre too.", "The U lowers the filled states of the shell that it acts on and raises the empty ones, so these figures depend on its size.", "The shares of the highest filled and the lowest empty state are means over any states that are degenerate with them. Those within 0.3 eV can differ, since a flatter band nearby can outweigh that state.", "The rest of the states lies in shells that aren't named, such as most elements' outer s, or in no orbital, as between the atoms. Most metals' empty p shells aren't projected on, so their neighbours' counts and shares take in part of that weight.", "The remaining notes are on the crystal's structure and ground state.", "r²SCAN+U+rVV10 can choose the wrong magnetic order, or give one to a crystal that really has none."], "caution": "The crystal's structure or ground state is in some doubt; see the notes after the results.", "structure": {"cell": {"a": 4.702, "b": 6.168, "c": 6.477, "alpha": 77.2, "beta": 88.82, "gamma": 87.67}, "sites": [["Cr", "2i", 0.3702, 0.1917, 0.3385], ["Cr", "2i", 0.3898, 0.7302, 0.1803], ["O", "2i", 0.058, 0.7409, 0.1756], ["O", "2i", 0.0424, 0.2064, 0.3601], ["O", "2i", 0.4914, 0.885, 0.3773], ["O", "2i", 0.5007, 0.4634, 0.3084], ["O", "2i", 0.4378, 0.206, 0.0571]], "relaxed_in": "r²SCAN+U+rVV10 (U = 1 eV on Cr)", "starting_structure": "a guess, made by putting other elements into another crystal's structure, and relaxing or resizing it with learned potentials"}, "values": {"filled_shells": {"Cr 3d": {"electrons_per_atom": 3.9, "centre_eV": -4.6, "lower_mark_eV": -6.3, "upper_mark_eV": -1.1}, "O 2p": {"electrons_per_atom": 4.6, "centre_eV": -4.06, "lower_mark_eV": -6.1, "upper_mark_eV": -2.0}}, "shares_within_0.3_eV_of_the_valence_band_top_percent": {"Cr 3d": 54, "O 2p": 42, "the rest": 4}, "shares_within_0.3_eV_of_the_conduction_band_bottom_percent": {"Cr 3d": 60, "O 2p": 34, "the rest": 6}, "shares_of_the_highest_filled_state_percent": {"Cr 3d": 53, "O 2p": 44, "the rest": 3}, "shares_of_the_lowest_empty_state_percent": {"Cr 3d": 60, "O 2p": 34, "the rest": 5}}, "ground_state": {"method": "r²SCAN+U+rVV10", "program": "our DFT code", "energy_above_hull_meV_per_atom": 169, "magnetic_order": "antiferromagnetic"}, "notes_on_the_results": {"notes": ["The remaining notes are on the crystal's structure and ground state.", "The crystal's relaxation moved far from the starting structure.", "Another structure of this formula, one from the Materials Project in space group Pmmn, lies 58 meV per atom below the crystal.", "The electrons with a U may settle in several states, and this is the lowest that a search found in this cell.", "In our tests on oxides of tetravalent or pentavalent Cr, so narrow a gap in r²SCAN with a U was typically a quarter of HSE06's. So it may be several times too narrow, though the only one that we could set against measurement was too wide."]}, "run_times": {"this_property": ["Our DFT code, r²SCAN+U+rVV10 single point with density of states (28 atoms, 90 k-points, 540-point k-mesh for the density of states, spin-polarised): 4.0 min on 16 vCPUs (Intel Xeon)."]}}